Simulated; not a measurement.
{"formula": "ScTi2Pt9", "space_group": "P4/mmm", "property": "relaxed structure and formation energy", "method": {"name": "r²SCAN", "program": "our DFT code", "known_error": "On alloys and other crystals with few anions or none in our tests, it missed measured formation enthalpies by 0.05 eV per atom and volumes by 1.5% on average. Its competing phases and elements may have used any of our builds. Put on one zero, their energies agreed within 0.13 meV per atom in nine of ten, but about one magnetic run in fifty ended in another state."}, "notes": ["A learned potential took the relaxation's first steps, and DFT finished it. No distortion of lower symmetry was looked for, except any that an order of spins or orbitals brings, so the crystal may be unstable against one.", "The values with spin–orbit coupling rest on a further run, with no atom moved. All the others leave it out. In our tests on six compounds, our DFT code and VASP differed by 0.01 eV per atom on average in the coupling's effect on the formation energy.", "The hull is built from a list of measured and predicted phases of these elements, in the same method. Most of those were relaxed by a learned potential and then loosely by DFT, which in a few left the potential's cell as it was.", "In our tests the cohesive energies of 22 transition metals missed by 0.4 eV per atom on average, and a compound carries its elements' errors in proportion.", "The states at the Fermi level are averaged over about 0.1 eV.", "A label such as Pt1 counts that element's sites, in the structure's order.", "The formation energy is relative to hcp Sc (ferromagnetic in r²SCAN, unlike the real metal; the moments lower that metal by about 40 meV per Sc atom), ω-Ti (lower in r²SCAN than its usual form) and fcc Pt.", "Our list of phases has no other structure of this formula, so none was compared."], "values": {"formation_energy_eV_per_atom": -1.007, "energy_above_hull_meV_per_atom": 0, "cohesive_energy_eV_per_atom": 6.38, "band_gap_eV": 0.0, "states_at_fermi_level_per_eV_per_atom": 0.31, "unenhanced_sommerfeld_coefficient_mJ_per_K2_per_mol_of_atoms": 0.73, "density_g_per_cm3": 17.17, "volume_Å3_per_atom": 15.28, "magnetic_order": "none", "formation_energy_with_spin_orbit_eV_per_atom": -0.983, "band_gap_with_spin_orbit_eV": 0.0, "states_at_fermi_level_with_spin_orbit_per_eV_per_atom": 0.32, "dimensions_of_bonding": 3, "is_polar": false, "nearest_neighbours_Å": {"Ti–Pt": 2.72, "Pt–Pt": 2.76, "Sc–Pt": 2.79}, "neighbours": {"Sc": "12 Pt (4 at 2.79 and 8 at 2.84 Å) [cuboctahedron]", "Ti": "12 Pt (4 at 2.72 and 8 at 2.79 Å) [cuboctahedron]", "Pt1": "4 Sc at 2.79 Å and 8 Pt at 2.84 Å [cuboctahedron]", "Pt2": "8 Pt (4 at 2.76 and 4 at 2.79 Å) and 4 Ti at 2.79 Å [cuboctahedron]", "Pt3": "8 Pt at 2.76 Å and 4 Ti at 2.79 Å [cuboctahedron]", "Pt4": "2 Ti at 2.72 Å, 8 Pt (2 at 2.76, 4 at 2.79 and 2 at 2.84 Å) and 2 Sc at 2.84 Å [cuboctahedron]"}, "shortest_distances_of_other_pairs_Å": {"Sc–Ti": 3.93, "Sc–Sc": 3.94, "Ti–Ti": 3.94}, "lowest_mixture_of_other_formulas": [{"formula": "ScTiPt6", "space_group": "P4/mmm", "share_of_atoms": 0.667, "formation_energy_eV_per_atom": -1.042, "structure_is_from": "Alexandria"}, {"formula": "TiPt3", "space_group": "P6_3/mmc", "share_of_atoms": 0.333, "formation_energy_eV_per_atom": -0.919, "structure_is_from": "the Materials Project"}], "energy_above_that_mixture_meV_per_atom": -6}, "structure": {"cell": {"a": 3.939, "c": 11.818}, "sites": [["Sc", "1a", 0, 0, 0], ["Ti", "2g", 0, 0, 0.3324], ["Pt", "1c", 0.5, 0.5, 0], ["Pt", "2e", 0, 0.5, 0.5], ["Pt", "2h", 0.5, 0.5, 0.3363], ["Pt", "4i", 0, 0.5, 0.1731]], "relaxed_in": "r²SCAN", "before_relaxation": {"source": "a calculated one from the Alexandria database", "space_group": "P4/mmm", "cell": {"a": 3.967, "c": 11.912}, "sites": [["Sc", "1a", 0, 0, 0], ["Ti", "2g", 0, 0, 0.3323], ["Pt", "1c", 0.5, 0.5, 0], ["Pt", "2e", 0, 0.5, 0.5], ["Pt", "2h", 0.5, 0.5, 0.3363], ["Pt", "4i", 0, 0.5, 0.173]]}}, "notes_on_the_results": {"notes": ["The relaxed crystal is itself among the listed phases, one from Alexandria.", "No lower state came from starting with parallel or opposed spins."]}, "run_times": {"relaxation_and_ground_state": ["The learned potential PET-MAD, first guess at the structure, which DFT may not use (12 atoms): 17 s on 4 vCPUs (AMD EPYC).", "Our DFT code, r²SCAN single point, 10 runs (12 atoms): from 12 s (243 k-points, light settings) to 30 s (243 k-points, spin-polarised, light settings) on 4 vCPUs (AMD EPYC), summing to 3.2 min.", "Our DFT code, r²SCAN single point, 4 runs (24 atoms, spin-polarised, light settings): from 15 s (100 k-points) to 32 s (128 k-points) on 16 vCPUs (AMD EPYC), summing to 79 s.", "Our DFT code, r²SCAN relaxation (12 atoms, 196 k-points, 4 steps): 8 s on 16 vCPUs (AMD EPYC).", "Our DFT code, r²SCAN single point with band energies (12 atoms, 256 k-points, bands at 126 k-points): 12 s on 16 vCPUs (AMD EPYC).", "Our DFT code, r²SCAN single point with density of states (12 atoms, 128 k-points, 1,024-point k-mesh for the density of states): 12 s on 16 vCPUs (AMD EPYC).", "Our DFT code, r²SCAN+SOC single point with density of states (12 atoms, 128 k-points, 1,024-point k-mesh for the density of states): 38 s on 16 vCPUs (Intel Xeon).", "Together these used 54 vCPU-minutes."]}}